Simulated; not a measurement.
{"material": "perovskite BaTiO₃ with 1 Mg for Ti and 2 La for Ba in 8 formula units, in the lowest arrangement found, stress-free", "wanted": "its permittivity, soft modes and gap, as a capacitor's dielectric", "series": ["perovskite ATiO₃ with 1 Mg for Ti and 2 La for A in 8 formula units, in the lowest arrangement found, stress-free: A changes", "perovskite BaTiO₃ with 1 Mg for Ti in 8 formula units, made neutral, in the lowest arrangement found, stress-free: what makes it neutral changes", "perovskite BaTiO₃ with 1 M for Ti and 2 La for Ba in 8 formula units, in the lowest arrangement found, stress-free: M changes", "perovskite BaMO₃ with 1 Mg for M and 2 La for Ba in 8 formula units, in the lowest arrangement found, stress-free: M changes"], "method": "Plane-wave PAW DFT in VASP 6.6.1 (a patched build, r10), at 0 K and without spin, in a neutral periodic cell, Ba₆La₂Ti₇MgO₂₄. It has a cutoff of 600 eV, mostly the GW potentials, a correction for Pulay stress, and 8 k-points, moved a quarter of a step off Γ. The learned potential PET-MAD relaxed all 3 distinct arrangements of the added and missing atoms. It then searched for distortions from 40 shaken starts, and PBEsol relaxed its lowest minimum. As the cell repeats, its added La and Mg atoms form endless rows of sites under 4 Å apart. Each functional relaxed the atoms and the lattice itself, and went on downhill wherever a vibration at Γ was unstable, alone or with a strain, whose stiffness was taken from the learned potential. So only distortions with this cell's period were tried. Force constants are by central differences: along all 117 directions in PBEsol, and along the soft and polar ones (16 in r²SCAN+rVV10 and 16 in the LDA) in the others, with PBEsol's between the rest. Optical permittivities and Born charges are by perturbation theory, which VASP doesn't have for meta-GGAs. So each permittivity that is labelled r²SCAN+rVV10 has that functional's structure and forces, but PBEsol's optical part and Born charges on that structure. For fields of 1 MV/cm, the atoms are relaxed at fixed strain under the field's forces on their zero-field Born charges, with the symmetry that the field leaves. Gaps are on a finer mesh through Γ. A hybrid's is for the r²SCAN+rVV10 structure, as PBEsol's gap there plus the hybrid's change from it on a coarse mesh. The dielectric-dependent hybrid is PBE0 with its share of exact exchange set to 1 over PBEsol's mean optical permittivity there.", "definitions": "Permittivities are relative and at fixed strain, for one domain with classical ions at 0 K, and have no part from moving walls, hopping defects or carriers. a, b and c are the conventional axes of the ideal perovskite structure, as this cell deforms them. Where it shears them, values along a, b and c are along the three perpendicular directions that lie nearest to them. A mean is a third of the trace. A numerical range is for every force constant being 0.1 eV/Å² stiffer or softer, and a permittivity is given as over a value where a direction that carries a dipole is too flat to resolve. The permittivity between two fields is the change in electric displacement over the change in field, each applied to the relaxed cell. An axis's soft mode is the lowest transverse vibration that gives at least a tenth of the ions' permittivity along it, or else the one that gives most. Where several give about a tenth, a slight change in the forces can change which that is. A negative frequency is an imaginary one. A polar distortion is one that allows a polarisation which the ions on their ideal sites wouldn't, and may be only a dopant's off-centring. Shifts are from the nearest ideal sites, less the anions' mean shift. Their polarisation has no part from the electrons, and includes that of the atoms that move around a dopant or vacancy, which isn't ferroelectricity. Space groups hold within 0.012 Å, and coordinations are Hoppe's effective ones. A cell's framework is the bonds of the cations on Ti's sites, up to 1.3 times each one's mean length. The cell counts as its phase while it keeps most of the ideal framework's bonds, gains few others, and keeps roughly its shape, so it may be tilted, distorted, or rebuilt around a dopant.", "known_errors": ["Against measurements, where the first method is judged by marks that were set beforehand. In these checks alone, a cell with any polar distortion counts as having a 1/ε of 0, since none of the measured crystals is ferroelectric.", "1/ε of titanates and KTaO₃ at room temperature, in r²SCAN+rVV10, PBEsol and the LDA: 5 values are off by a mean 46%, 61% and 32%, or with signs −43%, −61% and −12% (mark 20%). That misses. Scored again afterwards, with each polar cell's own permittivity: 5 values are off by a mean 36%, 42% and 32%, or with signs −33%, −41% and −12%.", "1/ε of rutile, titanates and BaZrO₃ under 50 K, in r²SCAN+rVV10, PBEsol and the LDA: 6 values are off by a mean 32%, 49% and 31%, or with signs −27%, −49% and −2.7% (mark 20%). That misses.", "1/ε between undoped oxides or their axes, in r²SCAN+rVV10, PBEsol and the LDA: 20 changes are off by 23%, 24% and 26% of their mean size (mark 50%); the sign is right in 20, 20 and 20 of 20 (mark 80%). That passes. Scored again afterwards, with each polar cell's own permittivity: 20 changes are off by 24%, 26% and 26% of their mean size; the sign is right in 20, 19 and 20 of 20.", "1/ε with doping or alloying, in rutile, perovskites and MgO, where Al in rutile has only a sign, in r²SCAN+rVV10, PBEsol and the LDA: 7 changes are off by 132%, 122% and 136% of their mean size (mark 50%); the sign is right in 8, 5 and 7 of 10 (mark 80%). That misses. Scored again afterwards, with each polar cell's own permittivity: 7 changes are off by 62%, 72% and 63% of their mean size; the sign is right in 8, 6 and 7 of 10.", "Whether a crystal, alloy or strained film is ferroelectric when cold, in r²SCAN+rVV10, PBEsol and the LDA: it's right in 17, 15 and 17 of 19 (mark 80%). That passes.", "SrTiO₃'s permittivity between ±1 MV/cm at room temperature, from a fit that is probably extrapolated, and which of two directions in rutile a field lowers more, in r²SCAN+rVV10, PBEsol and the LDA: 1 value is off by 39%, 54% and 17%, or with signs 39%, 54% and 17% (mark 30%); the sign is right in 1, 1 and 1 of 1 (mark 100%). That misses.", "Undoped oxides' soft modes at room temperature, in r²SCAN+rVV10, PBEsol and the LDA: 11 values are off by a mean 17%, 27% and 15%, or with signs −14%, −27% and −9% (mark 15%). That misses.", "Undoped oxides' lattice constants at room temperature, in r²SCAN+rVV10, PBEsol and the LDA: 12 values are off by a mean 0.2%, 0.3% and 1.2%, or with signs −0.2%, −0.3% and −1.2% (mark 0.5%). That passes.", "Undoped oxides' optical permittivity, which for the first method is PBEsol's on its structure, in r²SCAN+rVV10, PBEsol and the LDA: 7 values are off by a mean 15%, 16% and 15%, or with signs 15%, 16% and 15% (mark 10%). That misses.", "Undoped oxides' gaps, mostly optical ones, in HSE06, the dielectric-dependent hybrid, r²SCAN+rVV10, PBEsol and the LDA: 18 values are off by a mean 8%, 6%, 29%, 42% and 40%, or with signs −2.6%, 3.0%, −29%, −42% and −40% (mark 10%); 11 changes are off by 38%, 20%, 38%, 48% and 43% of their mean size (mark 50%); the sign is right in 10, 11, 10, 9 and 10 of 11 (mark 80%). That passes.", "A ferroelectric cell's permittivity is that of one frozen domain. So a dopant or strain that makes it more polar can lower it here, and yet raise it at room temperature, by bringing the Curie point nearer. No such permittivity has a check against measurements.", "A finer k-mesh moved a soft mode's force constant by up to 0.1 eV/Å² in rutile, anatase and SrTiO₃, which is about 3% of a permittivity of 100, and 30% of one of 1,000. Equivalent axes can differ by as much. Four cases were repeated whole on finer meshes, which moved their gaps by under 1%.", "In the first 63 repeats in Quantum ESPRESSO, with other potentials, PBEsol's 1/ε differed by a median 3%. Soft crystals differed more: KTaO₃'s permittivity was about 330 here and 2,500 there, and BaO's 109 and 75.", "A doped cell is one arrangement, and not an average over them. So the arrangement, and the cell's shape, can decide the sign of a change, and of a trend with the share.", "The learned potential slightly favours polar forms. Of the first 135 cells that were searched again from another seed, two ended lower, by 1 and 4 meV per formula unit. "], "doubts": ["Some of these results are doubtful; see the notes after them."], "principal_static_permittivities": {"r²SCAN+rVV10": [41.6, 64.9, 306], "PBEsol": [41.7, 67.7, 520]}, "optical_permittivity_along_a_b_c": {"PBEsol on the r²SCAN+rVV10 structure": [5.81, 5.81, 6.02], "PBEsol": [5.8, 5.8, 6.03]}, "along c (the most polarisable axis in PBEsol)": {"static_permittivity's_numerical_range": {"r²SCAN+rVV10": [266, 354], "PBEsol": [416, 700]}, "permittivity_between_fields_of_±1_MV_per_cm": {"r²SCAN+rVV10": 183, "PBEsol": 187}, "polarisation_gained_in_each_field_uC_per_cm2": {"r²SCAN+rVV10": [21.78, 10.44], "PBEsol": [20.57, 12.43]}, "energy_stored_in_each_field_J_per_cm3": {"r²SCAN+rVV10": [4.17, 4.04], "PBEsol": [4.63, 4.64]}}, "its_share_of_the_ions'_permittivity": {"r²SCAN+rVV10": [0.2, 0.2, 0.65], "PBEsol": [0.18, 0.18, 0.8]}, "the_cell's_lowest_and_highest_optical_vibration_per_cm": {"PBEsol": [51, 783]}, "gap_eV": {"r²SCAN+rVV10": 2.61, "PBEsol": 2.24, "HSE06": 3.72, "dielectric-dependent hybrid": 3.74}, "dielectric-dependent_hybrid's_share_of_exact_exchange": 0.17, "space_group": {"r²SCAN+rVV10": "Cm, with a polar distortion", "PBEsol": "Cm, with a polar distortion", "LDA": "Amm2, whose arrangement is itself polar"}, "a_b_c_A": {"r²SCAN+rVV10": [3.992, 3.992, 3.959], "PBEsol": [3.982, 3.982, 3.945]}, "angles_deg": {"r²SCAN+rVV10": [90.0, 90.0, 89.7], "PBEsol": [90.0, 90.0, 89.7]}, "volume_per_formula_unit_A3": {"r²SCAN+rVV10": 63.1, "PBEsol": 62.56}, "polarisation_of_the_ions'_shifts_by_formal_charges_uC_per_cm2": {"r²SCAN+rVV10": 18.5, "PBEsol": 20.0}, "what_explains_them_in_r²SCAN+rVV10": {"by_element": {"Ba": {"shortest_bond_A": 2.744, "coordination": 11.9, "largest_shift_A": 0.09}, "La": {"shortest_bond_A": 2.501, "coordination": 10.9, "largest_shift_A": 0.23}, "Ti": {"shortest_bond_A": 1.854, "coordination": 5.5, "largest_shift_A": 0.18}, "Mg": {"shortest_bond_A": 2.07, "coordination": 6.0, "largest_shift_A": 0.06}, "O": {"largest_shift_A": 0.15}}, "framework's_bonds": {"ideal": 48, "lost": 0, "new": 0}, "valence_edge": {"elements'_shares": {"O": 0.98}}, "conduction_edge": {"elements'_shares": {"Ti": 0.91, "O": 0.07}}}, "changes": {"from": "perovskite BaTiO₃, stress-free", "the permittivity between fields of ±1 MV/cm along the most polarisable axis": {"r²SCAN+rVV10": 129.6, "PBEsol": 120.6, "methods_agree_on_the_sign": "no"}, "the gap, in eV": {"r²SCAN+rVV10": -0.14, "PBEsol": -0.08, "HSE06": -0.15, "dielectric-dependent hybrid": -0.14, "methods_agree_on_the_sign": "yes"}}, "r²SCAN+rVV10_structure": {"cell_A": [[7.984, 0.019, 0.002], [0.019, 7.984, 0.002], [0.002, 0.002, 7.919]], "fractional_positions": {"Ba": "0.9951 0.9994 0.9957; 0.9950 0.9995 0.5030; 0.4997 0.9997 0.9962; 0.4998 0.9998 0.5024; 0.4994 0.4951 0.9957; 0.4995 0.4950 0.5030", "La": "0.9854 0.4854 0.9895; 0.9850 0.4850 0.5060", "Ti": "0.2417 0.2430 0.2483; 0.2508 0.2425 0.7480; 0.2382 0.7382 0.2458; 0.2407 0.7407 0.7454; 0.7421 0.2421 0.2497; 0.7430 0.7417 0.2483; 0.7425 0.7508 0.7480", "Mg": "0.7489 0.2489 0.7499", "O": "0.2411 0.2621 0.0033; 0.0062 0.2674 0.2506; 0.2494 0.0087 0.2509; 0.2409 0.2621 0.4990; 0.0094 0.2701 0.7507; 0.2466 0.0040 0.7507; 0.2490 0.7490 0.0033; 0.0062 0.7458 0.2520; 0.2458 0.5062 0.2520; 0.2491 0.7491 0.5023; 0.0068 0.7423 0.7519; 0.2423 0.5068 0.7519; 0.7642 0.2642 0.0108; 0.5032 0.2540 0.2502; 0.7540 0.0032 0.2502; 0.7643 0.2643 0.4894; 0.4873 0.2530 0.7503; 0.7530 0.9873 0.7503; 0.7621 0.7411 0.0033; 0.5087 0.7494 0.2509; 0.7674 0.5062 0.2506; 0.7621 0.7409 0.4990; 0.5040 0.7466 0.7507; 0.7701 0.5094 0.7507"}}, "notes_on_the_results": {"doubts": ["In PBEsol and the LDA a vibration that carries a dipole is so soft that the static permittivity along c (the most polarisable axis in PBEsol) is uncertain by more than 20%.", "The cell has a polar distortion in r²SCAN+rVV10 and PBEsol but not in the LDA, so their static permittivities may lie on opposite sides of a polar instability.", "In r²SCAN+rVV10 and PBEsol a field of 1 MV/cm seems to switch the cell to another polarisation or form, which may even lie slightly lower, so the permittivity between the fields includes that jump, and may not be reversible.", "In r²SCAN+rVV10, PBEsol and the LDA the cell is polar, so its permittivity may be a frozen ferroelectric's, and far from that at room temperature."]}, "run_times": ["a search with the learned potential PET-MAD (40 atoms): 251 s on 16 vCPUs (Intel Xeon).", "PBEsol relaxation in VASP, 2 runs (40 atoms): 380 to 648 s each on 32 vCPUs (AMD EPYC).", "PBEsol forces on displaced atoms in VASP, 8 runs (40 atoms): 2,077 to 2,750 s each on 32 vCPUs (AMD EPYC, Intel Xeon).", "r²SCAN+rVV10 relaxation in VASP, 2 runs (40 atoms): 1,248 to 1,494 s each on 32 vCPUs (Intel Xeon).", "PBEsol permittivity and Born charges by perturbation theory in VASP, 2 runs (40 atoms): 2,025 to 3,205 s each on 32 vCPUs (AMD EPYC).", "r²SCAN+rVV10 forces on displaced atoms in VASP, 5 runs (40 atoms): 849 to 1,682 s each on 32 vCPUs (AMD EPYC, Intel Xeon).", "r²SCAN+rVV10 relaxation under constant forces in VASP, 5 runs (40 atoms): 1,679 to 6,788 s each on 32 vCPUs (AMD EPYC, Intel Xeon).", "r²SCAN+rVV10 levels on a fine mesh in VASP (40 atoms): 703 s on 32 vCPUs (Intel Xeon).", "PBEsol relaxation under constant forces in VASP, 2 runs (40 atoms): 962 to 969 s each on 32 vCPUs (AMD EPYC).", "PBEsol levels on a fine mesh in VASP, 2 runs (40 atoms): 395 to 725 s each on 32 vCPUs (AMD EPYC, Intel Xeon).", "LDA relaxation in VASP (40 atoms): 826 s on 32 vCPUs (AMD EPYC).", "LDA forces on displaced atoms in VASP (40 atoms): 1,498 s on 32 vCPUs (AMD EPYC).", "LDA permittivity and Born charges by perturbation theory in VASP (40 atoms): 2,139 s on 32 vCPUs (AMD EPYC).", "LDA relaxation under constant forces in VASP (40 atoms): 981 s on 32 vCPUs (AMD EPYC).", "LDA levels on a fine mesh in VASP (40 atoms): 684 s on 32 vCPUs (AMD EPYC).", "HSE06 single point in VASP (40 atoms): 1,171 s on 32 vCPUs (AMD EPYC).", "dielectric-dependent hybrid single point in VASP (40 atoms): 664 s on 32 vCPUs (AMD EPYC)."]}